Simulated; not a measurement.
{"formula": "Na6MnTe4", "space_group": "P6_3mc", "property": "surface energy and band edges", "of": {"face": "(0 0 0 1)", "terminations": ["half a plane of Na, with 3 Na at 1.32 Å and Te at 1.81 Å beneath it as cut", "half a plane of Na, with Mn at 0.92 Å beneath it as cut"]}, "method": {"name": "r²SCAN+rVV10 on a slab", "program": "dft"}, "notes": ["Those differ slightly, which adds to the error of any difference between the runs, and can by itself fail a check.", "The cut leaves half of one plane on each side, and a face that ends in a whole plane can have very different values.", "The cut breaks 13.9 Na–Te (3.13 to 3.80 Å) and 1.2 Mn–Te (2.73 Å) bonds per nm², besides 1.7 Na–Mn (3.47 Å) contacts, for the two new faces together.", "The slab's two sides differ, so its energy and stress are their means, and any pair of numbers is in the order of the terminations.", "The slab is bare and stoichiometric. A learned potential (PET-OMat) chose its cut.", "The values leave out spin–orbit coupling.", "The remaining notes are on the crystal's structure and ground state.", "Without a U, the gap in r²SCAN+rVV10 of a compound with moments on an open d shell can be several times too narrow.", "With spin–orbit coupling a gap in r²SCAN+rVV10 is usually too narrow, so it needn't be nearer the real one than the gap without.", "r²SCAN+rVV10 can choose the wrong magnetic order, or give one to a crystal that really has none."], "caution": "Some of these results are doubtful; see the notes after them.", "structure": {"cell": {"a": 9.999, "c": 7.62}, "sites": [["Na", "6c", 0.1498, 0.8502, 0], ["Na", "6c", 0.4738, 0.5262, 0.3271], ["Mn", "2b", "1/3", "2/3", 0.7056], ["Te", "2b", "1/3", "2/3", 0.0644], ["Te", "6c", 0.1842, 0.8158, 0.5964]], "relaxed_in": "r²SCAN+rVV10", "starting_structure": "a measured one from the Crystallography Open Database", "slab": {"atoms": 132, "thickness_A": 22.9, "surface_cell": {"a": 10.0, "b": 17.32, "gamma": 90.0}}}, "values": {"mean_surface_energy_J_per_m2": null, "ionisation_energy_eV": null, "electron_affinity_eV": null}, "ground_state": {"method": "r²SCAN+rVV10", "program": "dft", "energy_above_hull_meV_per_atom": 6, "magnetic_order": "antiferromagnetic"}, "notes_on_the_results": {"notes": ["As cut, the slab has an electric field inside, from a polar cut or from charge that passes between its sides, and it wasn't relaxed. Another termination of this face needn't have one. Such a field tilts a slab's levels, and makes its energy depend on its thickness. So its figures are unreliable, and none is given as a value.", "The remaining notes are on the crystal's structure and ground state.", "The ground state's band edges weren't searched for again with spin–orbit coupling, so its gap with that may be too wide."], "on_the_method": {"known_error": "None applies, since it gives no value."}}, "run_times": {"this_property": ["The learned potential PET-OMat, first guess at the structure, which DFT may not use (44 atoms): 9 s on 4 vCPUs (AMD EPYC).", "The learned potential PET-OMat, screening and relaxations of candidate slabs, 6 runs: from 12 s (at most 96 atoms) to 6.3 min (at most 165 atoms, 3 faces) on 16 vCPUs (AMD EPYC), summing to 23 min.", "r²SCAN+rVV10 relaxation in a fixed cell, 3 runs (spin-polarised, cell with vacuum, 4 steps): from 3.0 min (88 atoms, 4 k-points) to 7.6 min (132 atoms, 4 k-points) on 16 vCPUs (AMD EPYC), summing to 16 min.", "r²SCAN+rVV10 relaxation in a fixed cell (220 atoms, 2 k-points, spin-polarised, cell with vacuum, 4 steps): 5.7 min on 32 vCPUs (AMD EPYC).", "r²SCAN+rVV10 single point, 15 runs (spin-polarised): from 30 s (44 atoms, 12 k-points) to 24 min (88 atoms, 36 k-points, cell with vacuum) on 16 vCPUs, summing to 80 min.", "r²SCAN+rVV10 single point, 5 runs (spin-polarised): from 4.3 min (220 atoms, 4 k-points, cell with vacuum) to 43 min (176 atoms, 15 k-points, cell with vacuum) on 32 vCPUs, summing to 96 min.", "r²SCAN+rVV10 single point with band energies, 2 runs (spin-polarised): 38 s (44 atoms, 16 k-points, bands at 1 k-point) and 16 min (132 atoms, 4 k-points, bands at 14 k-points, cell with vacuum) on 16 vCPUs (AMD EPYC).", "r²SCAN+rVV10 single point with band energies (220 atoms, 4 k-points, bands at 14 k-points, spin-polarised, cell with vacuum): 40 min on 32 vCPUs (Intel Xeon).", "HSE06 single point (44 atoms, 4 k-points, spin-polarised): 61 s on 32 vCPUs (AMD EPYC).", "PBEsol+U single point (44 atoms, 3 k-points, spin-polarised): 31 s on 4 vCPUs (AMD EPYC).", "HSE06 single point (44 atoms, 4 k-points, spin-polarised): 22 min on 32 vCPUs (AMD EPYC).", "HSE06 single point, 2 runs (1 k-point, spin-polarised, cell with vacuum): 3.7 min (88 atoms) and 9.8 min (132 atoms) on 16 vCPUs (AMD EPYC).", "Together these used 127 vCPU-hours.", "These runs were for 5 cuts of its faces together."]}}